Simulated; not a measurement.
{"property": "how strain changes a hop's barrier", "host": "orthorhombic Si2N2O", "formula": "Si2N2O", "defect": "an interstitial Co", "symbol": "Co_i", "method": "Plane-wave PAW DFT, in a supercell of 160 sites with one k-point away from Γ, Gaussian smearing of 0.01 eV and no symmetry, at 0 K and without vibrations, dispersion or spin–orbit coupling. The starts are the lowest form and the highest saddle of the lowest path for long-range travel that a search with elastic bands had found in r²SCAN, without strain and with an older build. r²SCAN relaxed the atoms to 0.005 eV/Å without strain, and to 0.01 at each strain of the series. The saddle, to twice those forces, came from a minimum-mode search that tested its curvature and order once but not its ends, and was mostly followed by relaxations across that mode and our own Newton steps along it. HSE06 and PBEsol each moved the atoms again, without strain. Each method has its own lattice and elastic constants, and its cutoff's middle is 570 eV in r²SCAN, 510 eV in HSE06 and 510 eV in PBEsol. Each relaxed cell was searched for lower electronic states, with an open shell's net spin held. A strained one starts from the unstrained structure and magnetic order, so another form may come lower under strain. Dipoles come from the stress less the perfect supercell's, averaged over the defect's own symmetry.", "known_error": "This kind missed its check against measurements. The main methods missed five measured migration volumes, all small, by 93% of their mean size on average. Only one was in a host with a gap, germanium, where r²SCAN has the right sign but over twice the size. No saddle's anisotropy was checked. A migration volume can depend on the supercell's size, mostly in oxides and Ge. In r²SCAN a larger supercell changed 13 of 77 migration volumes by over 10% and 0.5 Å³, with a median of 19% among those. Ten of them were among the 32 in oxides, and two among the five in Ge.", "definitions": "Strain and stress are positive in tension. The conventional cell's a lies along x and its b in the plane of x and y, and tensors are listed as xx, yy, zz, yz, xz and xy. The elastic dipole is minus the formation energy's slope in the strain, with the atoms' chemical potentials fixed. The relaxation volume is that energy's slope in the pressure, where 1 Å³ is 6.24 meV/GPa. It's the crystal's change of volume at a fixed number of sites. An atom's listed neighbours are only its nearest, and may leave out bonds that are over about a tenth longer. The barrier is the saddle's energy over the lowest form's, which needn't lie beside it, and leaves out the defect's formation. The migration dipole is the saddle's less the mean over the lowest form's orientations, and a positive migration volume means that pressure raises the barrier. Under biaxial strain the crystal is a film on the named plane with a free face, and under uniaxial stress a bar along the named direction with free sides, both by linear elasticity.", "notes": ["Another saddle on the path lay within 0.15 eV of this one, and could become the highest under strain.", "Another form lay within 0.15 eV of the lowest, and could fall below it under strain.", "This charge needn't be the stable one at a given Fermi level.", "Without strain, one such path runs only along one line, or any equivalent one, and the search found none as low that spreads further.", "All the methods share a supercell and k-point that needn't have the host's symmetry. Where an unpaired electron has nearly equal orbitals to choose from, that can pick one or turn the dipole."], "host_crystal": {"space_group": "Cmc2_1", "a_b_c_Å": {"r²SCAN": [8.885, 5.501, 4.856], "HSE06": [8.887, 5.506, 4.857], "PBEsol": [8.92, 5.517, 4.864]}, "volume_per_atom_Å3": {"r²SCAN": 11.87, "HSE06": 11.88, "PBEsol": 11.97}, "bulk_modulus_GPa": {"r²SCAN": 134, "HSE06": 143, "PBEsol": 123}, "elastic_constants_in_r²SCAN_GPa": {"C11": 322, "C12": 78, "C13": 51, "C22": 245, "C23": 31, "C33": 338, "C44": 144, "C55": 64, "C66": 79}, "band_gap_eV": {"r²SCAN": 5.63, "HSE06": 6.59, "PBEsol": 4.95}, "gap_under_pressure_meV_per_GPa": {"r²SCAN": 66.4, "HSE06": 57.8, "PBEsol": 64.8}}, "lowest_form": {"charge": 0, "net_spin_μB": 1, "structure_in_r²SCAN": {"point_group_within_0.04_Å": "m", "in_words": "One Co lies between the sites, with 2 N at 2.02 Å, 1 O at 2.24 Å and 2 Si at 2.37 Å. The host's other largest moves are O by 0.68 Å. The largest moments, in μB, are 1.23 on Co.", "nearest_atoms_Å": ["Co 0.00 0.00 0.00", "N -1.89 0.32 -0.63", "N 1.89 0.31 -0.63", "O 0.00 -0.21 2.23", "Si -1.39 1.92 0.15", "Si 1.39 1.92 0.15", "O 0.00 2.83 0.00"]}, "Bader_charges_and_volumes_in_r²SCAN": "Co +0.22 e and 14.2 Å³; the perfect host's N -2.41 e and 17.5 Å³; the perfect host's O -1.70 e and 17.9 Å³; the perfect host's Si +3.26 e and 3.0 Å³", "elastic_dipole_eV": {"r²SCAN": [-1.8, -4.1, -1.1, 1.0, 0.0, 0.0], "HSE06": [-2.2, -4.7, -1.8, 1.1, 0.0, 0.0], "PBEsol": [-2.9, -3.9, -2.6, 1.0, 0.0, 0.0]}, "relaxation_volume_Å3": {"r²SCAN": -3.1, "HSE06": -3.5, "PBEsol": -4.2}}, "saddle": {"charge": 0, "net_spin_μB": 1, "structure_in_r²SCAN": {"point_group_within_0.04_Å": "1", "in_words": "One Co lies between the sites, with 2 O at 2.02 to 2.14 Å and 1 Si at 2.49 Å. The largest moments, in μB, are 1.35 on Co.", "nearest_atoms_Å": ["Co 0.00 0.00 0.00", "O 0.28 -1.83 -0.79", "O 0.19 1.26 1.72", "Si -1.34 -2.06 -0.35"]}, "Bader_charges_and_volumes_in_r²SCAN": "Co +0.29 e and 16.0 Å³", "elastic_dipole_eV": {"r²SCAN": [-0.7, -5.4, 0.3, -0.8, -1.6, -0.8], "HSE06": [0.2, -5.3, 0.1, -0.7, -1.5, -1.3], "PBEsol": [-2.4, -6.2, -1.1, -1.3, -1.3, 0.1]}, "relaxation_volume_Å3": {"r²SCAN": -2.9, "HSE06": -2.3, "PBEsol": -4.6}}, "hop": {"largest_moves_between_its_ends": "Co by (0.4, -1.5, 0.4) Å", "barrier_eV": {"r²SCAN": 0.64, "HSE06": 0.53, "PBEsol": 0.9}, "migration_dipole_eV": {"r²SCAN": [1.1, -1.3, 1.4, -0.8, -1.6, -0.8], "HSE06": [2.4, -0.6, 1.9, -0.7, -1.5, -1.3], "PBEsol": [0.5, -2.3, 1.5, -1.3, -1.3, 0.1]}, "migration_volume_Å3": {"r²SCAN": 0.2, "HSE06": 1.1, "PBEsol": -0.4}, "slopes_of_the_barrier": {"meV_per_%_of_biaxial_strain": {"(0 0 1)": {"r²SCAN": 5, "HSE06": -13, "PBEsol": 21}}, "meV_per_%_of_strain_under_uniaxial_stress": {"[1 0 0]": {"r²SCAN": -13, "HSE06": -23, "PBEsol": -11}}}, "classical_rates_with_an_assumed_prefactor_of_1e13_per_s": {"at_400_°C": {"log10_of_hops_per_s": {"r²SCAN": 8.2, "HSE06": 9.1, "PBEsol": 6.3}, "factor_at_1_GPa_of_pressure": {"r²SCAN": 0.98, "HSE06": 0.89, "PBEsol": 1.0}, "range_of_the_methods_in_decades": 2.8}}}, "agreement_of_the_methods": "Each of the defect's volumes and slopes has 3 methods. Of the 5 that aren't close to zero, they differ on the sign of 2 (the migration volume and the biaxial slope for the barrier on (0 0 1)), and their range is a median 54% of the largest size.", "series_in_r²SCAN": {"hydrostatic_pressure": {"volume_change_%": [-1.5, 0.0, 1.5], "pressure_GPa": [1.95, 0.0, -2.08], "lowest_form": {"change_in_formation_energy_meV": [-38, 0, 37], "mean_distance_from_Co_to_its_2_nearest_N_Å": [2.01, 2.016, 2.019]}, "saddle": {"change_in_formation_energy_meV": [-35, 0, 35], "mean_distance_from_Co_to_its_2_nearest_O_Å": [2.057, 2.076, 2.097]}, "barrier_eV": [0.64, 0.638, 0.635]}, "biaxial_strain_on_(0 0 1)": {"strain_%": [-2.0, -1.0, 0.0, 1.0, 2.0], "stress_GPa": [-6.44, -3.37, 0.0, 3.68, 7.53], "volume_change_per_unit_strain": 1.76, "lowest_form": {"change_in_formation_energy_meV": [-120, -60, 0, 51, 85], "mean_distance_from_Co_to_its_2_nearest_N_Å": [2.002, 2.008, 2.016, 2.024, 2.034]}, "saddle": {"change_in_formation_energy_meV": [-127, -65, 0, 55, 91], "mean_distance_from_Co_to_its_2_nearest_O_Å": [2.015, 2.046, 2.076, 2.109, 2.155]}, "barrier_eV": [0.63, 0.632, 0.638, 0.642, 0.644]}, "uniaxial_stress_along_[1 0 0]": {"strain_%": [-1.0, 0.0, 1.0], "stress_GPa": [-2.91, 0.0, 2.94], "volume_change_per_unit_strain": 0.57, "lowest_form": {"change_in_formation_energy_meV": [-4, 0, 5], "mean_distance_from_Co_to_its_2_nearest_N_Å": [2.007, 2.016, 2.026]}, "saddle": {"change_in_formation_energy_meV": [-2, 0, -19], "mean_distance_from_Co_to_its_2_nearest_O_Å": [2.062, 2.076, 2.084]}, "barrier_eV": [0.639, 0.638, 0.614]}}, "run_times": ["r²SCAN relaxation and search for lower states of the perfect supercell, in the DFT code (160 atoms): 101 s on 8 vCPUs (AMD EPYC).", "r²SCAN relaxation and search for lower states, in the DFT code (161 atoms): 328 s on 8 vCPUs (AMD EPYC 9755).", "r²SCAN relaxations and searches for lower states under strain of the perfect supercell, in the DFT code, 3 runs (160 atoms): 156 to 574 s each on 8 vCPUs (AMD EPYC).", "r²SCAN relaxations and searches for lower states under strain, in the DFT code (161 atoms): 2,701 s on 8 vCPUs (AMD EPYC 9755).", "r²SCAN saddle search and search for lower states, in the DFT code (161 atoms): 4,314 s on 8 vCPUs (AMD EPYC 9755).", "r²SCAN saddle searches and searches for lower states under strain, in the DFT code (161 atoms): 5,144 s on 8 vCPUs (AMD EPYC 9755).", "HSE06 relaxation and search for lower states of the perfect supercell, in the DFT code (160 atoms): 24 s on one H200.", "HSE06 relaxation and search for lower states, in the DFT code (161 atoms): 42 s on one H100.", "HSE06 saddle search and search for lower states, in the DFT code (161 atoms): 68 s on one H100.", "PBEsol relaxation and search for lower states of the perfect supercell, in the DFT code (160 atoms): 53 s on 8 vCPUs (AMD EPYC).", "PBEsol relaxation and search for lower states, in the DFT code (161 atoms): 160 s on 8 vCPUs (AMD EPYC 9755).", "PBEsol saddle search and search for lower states, in the DFT code (161 atoms): 351 s on 8 vCPUs (AMD EPYC 9755)."]}